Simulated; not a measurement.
{"formula": "Ba2CuSn2F14", "space_group": "C2/c", "property": "magnetic ground state among collinear orders", "method": {"name": "r²SCAN+U (U = 3 eV on Cu)", "program": "dft", "known_error": "It can choose the wrong order, or give one to a crystal that really has none, and on three antiferromagnets of divalent Cu in our tests, r²SCAN with a U made the strongest coupling 1.3 to 1.9 times the measured one. Its competing phases and elements may have used any of our builds. Put on one zero, their energies agreed within 0.13 meV per atom in nine of ten, but about one magnetic run in fifty ended in another state."}, "notes": ["The moments are spins alone, and a site's is that within a sphere whose radius is about 0.4 of its atom's shortest bond.", "A label such as F2 counts that element's sites, in the structure's order.", "The values with spin–orbit coupling rest on a further run, with no atom moved and the spins started along c. All the others leave it out.", "In our tests on five chlorides and bromides, the gap in r²SCAN with a U was up to 1.5 eV too narrow. We have tested no fluoride, whose gap may be several eV too narrow."], "caution": "Some of these results are doubtful; see the notes after them.", "values": {"magnetic_order": "ferromagnetic", "kind_of_order_is_decided_in_this_method": false, "net_moment_μB_per_formula_unit": 1.0, "magnetisation_T": 0.04, "site_moments_μB": {"Cu": 0.77, "F2": 0.05}, "with_spin_orbit": {"sizes_of_spin_moments_μB": {"Cu": 0.77}, "net_spin_moment_μB_per_formula_unit": 1.0}, "without_it_on_the_same_k_points": {"sizes_of_spin_moments_μB": {"Cu": 0.77}, "net_spin_moment_μB_per_formula_unit": 1.0}, "list_of_orders": [{"order": "spins opposed in all of the Cu–Cu pairs at 5.30 Å, half at 7.59 Å and all at 7.68 Å", "energy_meV_per_magnetic_atom": -0.1}, {"order": "spins opposed in all of the Cu–Cu pairs at 5.30 Å, none at 7.59 Å and half at 7.68 Å", "energy_meV_per_magnetic_atom": -0.1}, {"order": "spins opposed in all of the Cu–Cu pairs at 5.30 Å, all at 7.59 Å and half at 7.68 Å", "energy_meV_per_magnetic_atom": -0.1}, {"order": "spins opposed in all of the Cu–Cu pairs at 5.30 Å, half at 7.59 Å and none at 7.68 Å", "energy_meV_per_magnetic_atom": -0.1}, {"order": "parallel spins", "energy_meV_per_magnetic_atom": 0}]}, "structure": {"cell": {"a": 14.222, "b": 5.304, "c": 15.369, "beta": 92.8}, "sites": [["Ba", "8f", 0.1837, 0.4351, 0.1233], ["Cu", "4a", 0, 0, 0], ["Sn", "8f", 0.1173, 0.479, 0.3723], ["F", "8f", 0.0115, 0.437, 0.661], ["F", "8f", 0.0614, 0.0796, 0.103], ["F", "8f", 0.0797, 0.3189, 0.4844], ["F", "8f", 0.1345, 0.1825, 0.301], ["F", "8f", 0.1319, 0.2085, 0.9446], ["F", "8f", 0.1794, 0.3303, 0.7794], ["F", "8f", 0.2521, 0.0825, 0.5783]], "relaxed_in": "r²SCAN+U (U = 3 eV on Cu)", "starting_structure": "a calculated one from the Materials Project"}, "ground_state": {"method": "r²SCAN+U", "program": "dft", "energy_above_hull_meV_per_atom": 65}, "notes_on_the_results": {"notes": ["By their coarse meshes of k-points, the list's energies can be several meV off.", "The lowest orders that were compared lie within 1 meV per magnetic atom of each other, so in this method the crystal would order only below about 10 K, if at all, unless other pairs of spins couple more strongly.", "The magnetic order is undecided, since the lowest states are too close to rank with confidence. One of them has opposed spins and no net moment, and the values are for another.", "This is the lowest state found from 11 collinear starts. The list's distances and energies, per Cu, are from rougher runs with fewer k-points, on the structure relaxed from parallel spins. The differences below zero are too small for those runs to tell, and the lowest had no final run. In the rougher runs, an opposed order at −0.1 meV per Cu has a gap in r²SCAN+U that is 0.08 eV wider than parallel spins'. The list leaves out further states, from 0.0 up.", "The electrons with a U may settle in several states, and this is the lowest that a search found in this cell."]}}